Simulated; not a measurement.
{"formula": "InAs", "space_group": "Fm-3m", "property": "phonon-limited electrical resistivity", "method": {"name": "Harmonic phonons and their coupling to the electrons by linear response in r²SCAN, without spin–orbit coupling, and then the Boltzmann equation, whose result our own script scales to the converged plasma energy", "program": "dft", "known_error": "In our tests it gave 0.35 to 1.6 times the measured resistivities of 37 compounds, and typically 0.85 times."}, "notes": ["The mesh of phonons stands for a supercell 16 Å wide. The electrons' smearing of 0.4 eV, with which the phonons were calculated, can hide a weak charge-density wave. For the sums over the Fermi surface, the phonons and their coupling were interpolated onto a much denser mesh.", "The wire is a square one along an edge of the cubic cell, whose walls scatter every electron diffusely. Wires in other directions may differ: in our two tests on cubic metals, they gave up to 7% more in NiAl, and about twice as much in ReO₃.", "The mean free path isn't scaled to the converged plasma energy, and its convergence with the mesh for the Fermi surface wasn't checked. With an eighth of the points on the mesh for the Fermi surface, the resistivity comes out within 1%, and the wire's differs by under 1%. The full mesh's density of states is within 3% of the converged one. The phonons' own mesh wasn't refined.", "In our tests on 20 superconductors, λ in r²SCAN was typically 1.5 times the value inferred from experiment.", "The remaining notes are on the crystal's structure and ground state.", "A real form can lie above another if it is made at high pressure or temperature. DFT can also misrank two forms, as r²SCAN puts rutile above anatase, and hcp Co above bcc."], "structure": {"cell": {"a": 5.685}, "sites": [["In", "4a", 0, 0, 0], ["As", "4b", 0.5, 0.5, 0.5]], "relaxed_in": "r²SCAN", "starting_structure": "a calculated one from the Materials Project"}, "values": {"resistivity_300K_microohm_cm": 34, "resistivity_rise_300K_percent_per_K": 0.34, "resistivity_77K_microohm_cm": 7.1, "resistivity_of_8nm_wire_along_best_of_three_axes_300K_microohm_cm": 43, "current_weighted_mean_free_path_300K_nm": 3.2, "drude_lifetime_300K_fs": 3.1, "electronic_thermal_conductivity_by_wiedemann_franz_300K_W_per_m_K": 22, "plasma_energy_eV": 6.8, "root_mean_square_fermi_speed_1e6_m_per_s": 0.85, "states_of_both_spins_at_fermi_level_per_eV_per_atom": 0.56, "electron_phonon_coupling_lambda": 1.11, "transport_electron_phonon_coupling": 1.59, "phonon_energy_below_which_half_of_the_transport_coupling_lies_meV": 9.4, "phonon_energy_below_which_half_of_the_resistivity_at_77K_lies_meV": 8.9}, "ground_state": {"method": "r²SCAN", "program": "dft", "energy_above_hull_meV_per_atom": 241, "magnetic_order": "none"}, "notes_on_the_results": {"notes": ["In μΩ cm, the resistivity is 1207 times the transport coupling, λ_tr, over the square of the plasma energy in eV, times 0.98 for how fully 300 K excites the phonons, and times 0.83 for the rest: the current favours the states that scatter least, and the bands change within kT of the Fermi level. The rise with temperature and the value at 77 K are by Ziman's formula, which at 77 K lay 10 to 80% above the full Boltzmann equation in our tests.", "The remaining notes are on the crystal's structure and ground state.", "The crystal lies 241 meV per atom above another structure of this formula, a measured one (COD 1537448) in space group F-43m."]}, "run_times": {"this_property": ["r²SCAN single point (2 atoms, 6×6×6 k-mesh): 6 s on 4 vCPUs (AMD EPYC).", "r²SCAN relaxation, 2 runs (2 atoms, 2 steps): 7 s (2,000 k-points) and 8 s (17×17×17 k-mesh) on 4 vCPUs.", "r²SCAN DFPT electron–phonon coupling with its ground state, Boltzmann resistivity and Eliashberg equations (2 atoms, 12×12×12 k-mesh, 4×4×4 q-mesh, 30×30×30 fine k- and q-mesh): 1.8 min on 16 vCPUs (AMD EPYC).", "Together these used 29 vCPU-minutes."]}}